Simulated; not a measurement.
{"material": "amorphous La₅₉Hf₃₁Zr₅Te₅ oxide", "nominal_atomic_percent": {"Hf": 11.46, "La": 21.81, "O": 63.03, "Te": 1.85, "Zr": 1.85}, "how_its_cells_were_made": "The learned potential PET-MAD-S 1.6 cooled 6 melts of about 100 atoms (starting temperature 4400 to 4500 K) at 97 to 290 K/ps, with its pressure corrected to DFT's, to 45% of their starting temperature, and then to 300 K in a few ps. VASP, in r²SCAN+rVV10 without spin, then relaxed each glass's atoms and volume at 0 K. Springs kept the hot anions from pairing. So fast a quench leaves more disorder than a real glass has, and the composition may really crystallise or unmix.", "cell": "Number 5 of 6. One cell's values scatter about the glass's.", "atoms_in_the_cell": {"Hf": 12, "La": 22, "O": 63, "Te": 2, "Zr": 1}, "structure": {"method": "A learned potential's quench, last relaxed in r²SCAN+rVV10 by our DFT code.", "cubic_cell_side_angstrom": 11.607, "positions_angstrom": {"Hf": [[2.8, 3.93, 5.92], [1.45, 7.15, 4.37], [10.34, 4.21, 5.33], [5.54, 5.32, 8.57], [0.13, 3.12, 10.33], [5.97, 10.41, 6.42], [8.5, 10.84, 8.35], [8.19, 1.12, 5.85], [11.57, 9.13, 1.61], [7.07, 7.97, 9.65], [1.95, 9.45, 6.66], [3.99, 5.29, 3.23]], "La": [[5.93, 4.5, 0.28], [4.07, 9.51, 9.44], [6.35, 1.07, 10.15], [0.93, 3.86, 2.31], [10.39, 9.88, 5.35], [0.47, 5.88, 7.7], [4.52, 7.14, 6.15], [3.25, 3.15, 9.4], [8.19, 9.98, 0.57], [3.75, 2.0, 1.44], [6.77, 7.62, 3.39], [9.94, 6.52, 11.36], [10.3, 1.11, 2.88], [11.29, 9.17, 9.66], [0.39, 1.46, 7.26], [1.22, 0.33, 0.06], [8.56, 3.65, 8.5], [4.37, 9.85, 1.17], [6.86, 3.93, 4.42], [8.37, 7.06, 6.55], [2.45, 6.28, 11.58], [2.0, 11.17, 3.67]], "O": [[10.74, 2.94, 8.57], [2.13, 6.2, 2.72], [1.24, 4.74, 9.74], [9.88, 5.33, 7.06], [2.31, 6.0, 5.81], [1.83, 2.9, 0.02], [8.13, 10.65, 6.23], [10.88, 7.07, 9.17], [7.97, 1.79, 3.9], [4.03, 9.67, 6.88], [11.14, 10.6, 3.22], [6.56, 5.67, 6.72], [2.64, 3.63, 3.87], [6.13, 3.43, 8.83], [8.27, 11.28, 10.24], [9.95, 4.2, 10.75], [3.96, 0.05, 2.72], [1.12, 11.07, 6.02], [4.66, 4.53, 5.03], [6.49, 9.3, 2.12], [1.1, 1.48, 9.53], [10.86, 2.19, 0.4], [6.17, 10.8, 8.35], [10.12, 0.68, 5.36], [6.11, 9.19, 10.86], [3.75, 4.54, 1.36], [2.67, 2.33, 7.1], [11.59, 8.06, 3.38], [6.15, 0.6, 5.65], [10.84, 5.42, 1.75], [1.84, 9.19, 8.66], [1.8, 9.96, 1.66], [11.41, 5.83, 4.6], [10.92, 10.43, 0.21], [4.48, 7.16, 3.84], [7.28, 5.94, 9.68], [10.84, 3.15, 3.71], [0.59, 3.77, 6.21], [8.07, 8.77, 8.12], [8.18, 5.14, 0.89], [5.33, 7.51, 8.53], [3.44, 11.27, 11.03], [5.97, 0.24, 0.79], [4.76, 2.51, 11.07], [5.99, 5.34, 2.68], [4.36, 5.26, 10.27], [8.66, 3.16, 6.06], [8.79, 5.35, 4.29], [7.77, 2.8, 11.1], [6.01, 2.53, 2.32], [9.02, 8.03, 4.54], [0.44, 8.14, 6.32], [2.48, 8.84, 4.78], [6.32, 8.55, 5.57], [3.77, 4.84, 7.61], [10.44, 10.63, 7.98], [3.5, 8.12, 11.31], [9.57, 8.05, 1.72], [8.19, 1.23, 7.93], [8.36, 0.52, 1.71], [8.8, 8.37, 10.63], [1.28, 1.3, 2.29], [0.41, 7.79, 0.15]], "Te": [[9.09, 3.42, 0.71], [6.66, 0.72, 2.6]], "Zr": [[10.06, 6.66, 3.21]]}}, "density": {"method": "The volume that VASP's r²SCAN+rVV10 gave after the learned potential's quench.", "known_error": "It was 4% from the measured density (root mean square) in 45 oxide glasses and dense films.", "g_per_cm3": 6.96}, "thermal_conductivity": {"method": "Calculated by the harmonic theory of Allen and Feldman, in r²SCAN+rVV10 without spin, by our plane-wave PAW DFT code. That relaxed the cell's atoms again at its volume, to 0.003 eV/Å, and found its force constants by perturbation theory, at 500 eV and Γ. They were interpolated to 4×4×4 wavevectors, with the long-ranged forces of the Born charges. A mode's diffusivity sums its couplings to the others by the heat flux, and we gave that sum's delta function a Gaussian's standard deviation of 0.9 meV, which is four spacings of the lower half of the modes. The modes have Bose–Einstein statistics, and the structure is frozen at every temperature. Anharmonicity, the long free paths of sound waves, any electrons' heat and a film's interfaces are left out.", "known_error": "It usually reads low, and it failed its check on films. For about 55 bulk oxide glasses at room temperature, it gave a median 0.8 of the measured value, and 0.65 to 1.1 for eight in ten. About a quarter of those were measured as diffusivities, which we multiplied by our own heat capacities. For 19 oxide and nitride films the median was 0.8 too, but that range was 0.5 to 1.6, and it predicted the changes between one laboratory's films no better than assuming none. In–Zn and In–Ga–Zn oxides read 0.45 to 0.75, and no oxide of Hf or Zr could be checked. Other temperatures are nearly unchecked, and the cold values can be much lower still, as Si₃N₄'s was at 100 K.", "at_300_k_w_per_m_k": 0.683, "along_x_y_and_z_at_300_k_w_per_m_k": [0.712, 0.656, 0.681], "by_temperature_w_per_m_k": {"100 K": 0.383, "150 K": 0.503, "200 K": 0.587, "250 K": 0.644, "300 K": 0.683, "400 K": 0.729, "500 K": 0.753, "600 K": 0.767}}, "dielectric_response": {"method": "Perturbation theory in r²SCAN+rVV10 by our DFT code, on a shifted 2×2×2 mesh, with the ions' part from the harmonic modes at Γ. One soft mode can dominate that part in a cell.", "known_error": "These weren't themselves checked against measurements. In 356 oxide cells both constants were a median 2% above those of a method in VASP, whose static constant erred by about 25% against measured oxides. That one was 1.6 to 1.8 times too high for five of nine films with much La or Zr, and only 0.4 to 0.6 of the four highest measured constants, those of Nb₂O₅, SrTa₂O₆, LaLuO₃ and a bismuth borate.", "electronic_dielectric_constant": 4.2, "static_dielectric_constant": 21.4, "mean_born_charges_e": {"Hf": 4.62, "La": 4.14, "O": -2.53, "Te": 4.04, "Zr": 4.93}}, "notes_on_the_results": {"remarks": ["1 of the 6 melts showed Bragg peaks at first, and ended amorphous only when cooled again, faster."]}, "run_times": ["r²SCAN+rVV10 relaxation, perturbation theory with a field and Allen–Feldman sums in our DFT code (100 atoms): 760 s on 16 vCPUs (AMD EPYC)."]}